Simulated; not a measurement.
{"formula": "TiVSb", "space_group": "Pmmn", "property": "altermagnetism and spin splitting", "method": {"name": "r²SCAN", "program": "dft", "known_error": "Its classing of a given order agreed with a second analysis for all 137 antiferromagnets in our tests, so it is as sure as the calculated order and structure."}, "notes": ["In the calculated order, spins are opposed in all of the V–V pairs at 2.77 Å and in none at 3.61 Å. The real crystal's pattern can be another.", "The values leave out spin–orbit coupling.", "The remaining notes are on the crystal's structure and ground state.", "r²SCAN's large moments on V made several metals' volumes over 5% too large in our tests."], "caution": "The crystal's structure or ground state is in some doubt; see the notes after the results.", "structure": {"origin_choice": 2, "cell": {"a": 3.607, "b": 4.18, "c": 7.129}, "sites": [["Ti", "2a", 0.25, 0.25, 0.1644], ["V", "2b", 0.25, 0.75, 0.5168], ["Sb", "2a", 0.25, 0.25, 0.7743]], "relaxed_in": "r²SCAN", "starting_structure": "a calculated one from the Alexandria database"}, "values": {"is_altermagnet": false, "largest_spin_moment_within_a_sphere_μB": 1.52}, "ground_state": {"method": "r²SCAN", "program": "dft", "energy_above_hull_meV_per_atom": 20, "magnetic_order": "antiferromagnetic"}, "notes_on_the_results": {"notes": ["It isn't an altermagnet, since an inversion takes one spin's atoms to the other's, which makes the two spins' bands the same at every k-point. None of the orders that were searched is one.", "The remaining notes are on the crystal's structure and ground state.", "Only some starts reach its moments, and DFT often gives such a metal moments that the real one lacks, so this one's may not be real."]}}